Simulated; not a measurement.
{"formula": "Ti5Ir4Zn", "space_group": "P4/mmm", "property": "Mössbauer parameters", "of": {"nucleus": "193Ir"}, "method": {"name": "r²SCAN", "program": "dft", "known_error": "These runs use's own PAW data, which differ from the ground state's."}, "notes": ["Spin–orbit coupling is left out, which can move the gradients at and beside Ir. In our tests it moved some heavy elements' by next to nothing, and Bi's in Bi₂Se₃ by over half."], "values": {"sites": {"Ir1": {"isomer_shift_mm_per_s": 1.47, "quadrupole_splitting_mm_per_s": -1.95, "Vzz_1e21_V_per_m2": -12.7, "asymmetry": 0, "Vzz_axis": "along c (towards a neighbouring Ir)"}, "Ir2": {"isomer_shift_mm_per_s": 1.57, "quadrupole_splitting_mm_per_s": -2.41, "Vzz_1e21_V_per_m2": -15.6, "asymmetry": 0, "Vzz_axis": "along c (along its bonds to Ir and Zn)"}}, "mean_isomer_shift_mm_per_s": 1.52}, "structure": {"cell": {"a": 3.184, "c": 14.773}, "sites": [["Ti", "1a", 0, 0, 0], ["Ti", "2g", 0, 0, 0.1983], ["Ti", "2g", 0, 0, 0.3974], ["Ir", "2h", 0.5, 0.5, 0.0993], ["Ir", "2h", 0.5, 0.5, 0.2988], ["Zn", "1d", 0.5, 0.5, 0.5]], "relaxed_in": "r²SCAN", "starting_structure": "a calculated one from the Alexandria database"}, "ground_state": {"method": "r²SCAN", "program": "dft", "energy_above_hull_meV_per_atom": 80, "magnetic_order": "none"}, "notes_on_the_results": {"notes": ["The parameters are for atoms at rest. Velocities are for the γ ray of 73 keV. The splitting has the sign of eQVzz, for the ground level's tabulated quadrupole moment Q of +751 mb (Stone, IAEA, INDC(NDS)-0833, 2021). A site's number counts its element's sites in the structure's order.", "By Löwdin's projections in the DFT code, Ir1's d orbitals hold 8.02 electrons, and dxy + dx²−y² − (dxz + dyz)/2 − dz² is +0.06, with z along the axis of Vzz; Ir2's d orbitals hold 8.03 electrons, and dxy + dx²−y² − (dxz + dyz)/2 − dz² is +0.02, with z along the axis of Vzz. These counts move charge from anions to cations, so they compare only between sites with like neighbours, and to about 0.03 electron. A positive imbalance makes Vzz more positive, but uneven p orbitals, which aren't counted, often outweigh it.", "The isomer shift is against Ir metal, from the density at the nucleus by a straight line that is fitted to the measured shifts of 7 sites. So few sites make the known error itself unsure, and five of them are complex ions, which we calculated in salts of our own choice."]}, "run_times": {"this_property": ["r²SCAN single point with electric field gradients (10 atoms, 2,592 k-points): 54 s on 4 vCPUs (Intel Xeon).", "r²SCAN single point with electric field gradients on a coarser k-mesh as a check (10 atoms, 1,176 k-points): 55 s on 4 vCPUs (Intel Xeon).", "r²SCAN single point (10 atoms, 576 k-points): 33 s on 4 vCPUs (AMD EPYC).", "Together these used 9.5 vCPU-minutes."]}}